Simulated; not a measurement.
{"formula": "Sb2Te", "space_group": "Cmcm", "property": "electron–phonon coupling and superconductivity", "method": {"name": "Harmonic phonons and their coupling to the electrons by linear response in PBEsol, with spin–orbit coupling, and then the isotropic Eliashberg equations, with an assumed μ* of 0.13, the conventional value (arXiv:cond-mat/9604124), which we take at the phonons' root mean square energy", "program": "dft", "known_error": "In our tests on 11 heavy superconductors it gave 0.4 to 3.4 times the measured transition temperatures, and typically 0.8 times."}, "notes": ["The mesh of phonons stands for a supercell 11 Å wide. The electrons' smearing of 0.4 eV, with which the phonons were calculated, can hide a weak charge-density wave. For the sums over the Fermi surface, the phonons and their coupling were interpolated onto a much denser mesh.", "Our own script gets the gap at 0 K, which is Δ and not 2Δ, from the isotropic transition by Mitrović's fit, the coherence length from that gap, and the penetration depth from λ and the plasma energy, as means over directions for a crystal without defects.", "It's in PBEsol since we don't run r²SCAN's linear response with spin–orbit coupling."], "caution": "Some of these results are doubtful; see the notes after them.", "values": {"electron_phonon_coupling_lambda": 0.87, "lambda_by_the_element_that_moves": {"Sb": 0.56, "Te": 0.32}, "three_lowest_branches_share_of_lambda_percent": 25, "most_strongly_coupled_share_of_the_zone_that_gives_half_of_lambda_percent": 40, "superconducting_temperature_K": 4.3, "superconducting_temperature_at_other_mu_star_K": {"0.10": 5.4, "0.16": 3.3}, "superconducting_temperature_anisotropic_K": 4.4, "superconducting_temperature_by_mcmillans_formula_K": 4.5, "superconducting_temperature_by_allen_and_dynes_formula_K": 4.7, "superconducting_gap_meV": 0.69, "gap_spread_percent": 23, "london_penetration_depth_nm": 37, "coherence_length_nm": 170, "sommerfeld_coefficient_with_phonon_enhancement_mJ_per_K2_per_mol_of_formula_units": 7.4, "states_of_both_spins_at_fermi_level_per_eV_per_atom": 0.56, "plasma_energy_eV": 7.4, "root_mean_square_fermi_speed_1e6_m_per_s": 1.05, "coupling_weighted_logarithmic_mean_phonon_energy_meV": 8.3, "coupling_weighted_root_mean_square_phonon_energy_meV": 10, "lambda_times_mean_square_phonon_energy_meV2": 88, "phonon_energy_below_which_half_of_lambda_lies_meV": 10, "highest_phonon_energy_meV": 18}, "structure": {"cell": {"a": 4.396, "b": 13.398, "c": 6.166}, "sites": [["Sb", "4c", 0, 0.0095, 0.25], ["Sb", "4c", 0, 0.6616, 0.25], ["Te", "4c", 0, 0.3356, 0.25]], "relaxed_in": "r²SCAN+rVV10", "starting_structure": "a calculated one from the Alexandria database"}, "ground_state": {"method": "r²SCAN+rVV10", "program": "dft", "energy_above_hull_meV_per_atom": 84, "magnetic_order": "none"}, "notes_on_the_results": {"notes": ["A separate calculation in r²SCAN, without spin–orbit coupling, found an imaginary harmonic phonon, of 3.8i meV. So the crystal may distort, or its softest phonons may depend much on the method or the meshes, and these values may be well off.", "The values aren't for the structure given, but for the one to which it relaxes again in PBEsol without dispersion forces or spin–orbit coupling, where its volume is 1.6% smaller and its cell's proportions change by 5%.", "The density of states is averaged over much less than 0.1 eV, and a mean over that range differs from it.", "The anisotropic transition temperature is from equations that let the gap vary over the Fermi surface, and follow the density of states away from the Fermi level. At a quarter of that temperature, the middle 90% of the states at the Fermi level have gaps of 0.64 to 0.80 meV, a spread of 23% of their mean.", "With an eighth of the points on the mesh for the Fermi surface, λ comes out within 1%, and the transition within 0.1 K. The full mesh's density of states is within 3% of the converged one. The phonons' own mesh wasn't refined. At q = (0, 0, 0.5), q = (0, 1, 0), q = (0.5, 0.5, 0) and q = (0.5, 0.5, 0.5) in the reciprocal axes of the cell that is given, where a distortion would double the primitive cell, the phonons are merely interpolated, so an instability there could be missed. Correcting the interpolated phonons on a finer mesh of k-points moves λ by an estimated 19%, so it is rougher than usual.", "The remaining notes are on the crystal's structure and ground state.", "Another structure of this formula, one from the Materials Project in space group P-3m1, whose strongest bonds, judged by their lengths, form layers, lies 80 meV per atom below the crystal."]}, "run_times": {"this_property": ["PBEsol single point, 2 runs (6 atoms): 4 s (48 k-points) and 11 s (480 k-points) on 4 vCPUs (Intel Xeon).", "PBEsol relaxation (6 atoms, 192 k-points, 9 steps): 17 s on 4 vCPUs (Intel Xeon).", "PBEsol+SOC DFPT electron–phonon coupling with its ground state, Boltzmann resistivity and Eliashberg equations (6 atoms, 162 k-points, 6-point q-mesh, 3,072-point fine k- and q-mesh): 94 min on 60 vCPUs (Intel Xeon).", "Together these used 94 vCPU-hours."]}}